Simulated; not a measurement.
{"formula": "Tl2ThSnTe4", "space_group": "P2/m", "property": "band gap", "method": {"name": "HSE06, without phonons or spin–orbit coupling, but for the values that name the coupling", "program": "dft", "known_error": "In our tests on 56 compounds of Tl, Pb or Bi, HSE06 without spin–orbit coupling missed the measured gap by 0.5 eV on average, and was usually too wide."}, "notes": ["The change that spin–orbit coupling makes to the gap is from HSE06 made self-consistent with it.", "In our tests on 16 gaps under 4 eV, HSE06 with the coupling was 0.2 eV narrower than measured on average, and it can be 1 eV narrower in an ionic crystal.", "Coordinates of k are in the reciprocal axes of the conventional cell."], "values": {"band_gap_eV": 1.12, "gap_type": "direct", "valence_top_at": "zone-boundary point k = (0.5, 0, −0.5)", "conduction_bottom_at": "zone-boundary point k = (0.5, 0, −0.5)", "least_direct_gap_eV": 1.12, "band_gap_with_spin_orbit_eV": 0.96, "gap_type_with_spin_orbit": "indirect", "least_direct_gap_with_spin_orbit_eV": 1.09}, "structure": {"cell": {"a": 7.928, "b": 4.551, "c": 8.324, "beta": 107.91}, "sites": [["Tl", "1a", 0, 0, 0], ["Tl", "1e", 0.5, 0.5, 0], ["Th", "1f", 0, 0.5, 0.5], ["Sn", "1g", 0.5, 0, 0.5], ["Te", "2m", 0.2371, 0, 0.7206], ["Te", "2n", 0.2536, 0.5, 0.2803]], "relaxed_in": "r²SCAN+rVV10", "starting_structure": "a calculated one from the Alexandria database"}, "ground_state": {"method": "r²SCAN+rVV10", "program": "dft", "energy_above_hull_meV_per_atom": 10, "band_gap_eV": 0.95, "band_gap_with_spin_orbit_eV": 0.76, "magnetic_order": "none"}, "notes_on_the_results": {"notes": ["The conduction bands are as low at a point near k = (0.15, 0, −0.15), to within 0.01 eV."]}, "run_times": {"this_property": ["HSE06 single point with band energies, 2 runs (8 atoms): 13 s (18 k-points, bands at 3 k-points) and 37 s (54 k-points, bands at 8 k-points) on 16 vCPUs (Intel Xeon).", "HSE06+SOC single point with band energies (8 atoms, 18 k-points, bands at 3 k-points): 1.9 min on 16 vCPUs (Intel Xeon).", "Together these used 44 vCPU-minutes."]}}